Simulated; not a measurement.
{"formula": "Tl3Ce3FeSe8", "space_group": "R-3m", "property": "electric field gradients and quadrupole couplings", "method": {"name": "r²SCAN+rVV10", "program": "dft", "known_error": "In our tests on 74 crystals, none a known magnet or with a U, 83 quadrupole couplings lay typically 10% from the measured ones, but small ones can be far off, and in four salts with nearly degenerate d orbitals Fe's Mössbauer splittings were mostly 1.6 to 3 times too large."}, "notes": ["The gradients are for atoms at rest. Vzz is the tensor's principal value of largest size. A site's number counts its element's sites in the structure's order.", "Spin–orbit coupling is left out, which can move the gradients at and beside Tl and Ce. In our tests it moved some heavy elements' by next to nothing, and Bi's in Bi₂Se₃ by over half.", "We haven't compared a gradient at Tl with measurement, so the known error doesn't cover it.", "The gradients are those of the magnetic state, whose order, uneven filling of the orbitals or slight distortion can give a site a gradient or an asymmetry that the structure's symmetry forbids. Where it makes a site's atoms differ, the largest is given.", "The remaining notes are on the crystal's structure and ground state.", "r²SCAN leaves the 4f electron of trivalent Ce at the Fermi level, which can make an insulator a metal. A partly filled 4f shell has several states in r²SCAN, and a calculation can end in one that is up to 0.1 eV per atom above the lowest.", "Without a U, r²SCAN+rVV10 can turn an insulating sulfide or selenide with moments into a metal, as r²SCAN did GaV₄S₈ in our tests, though most such metals had no gap in HSE06 either.", "r²SCAN+rVV10 can give a metal moments that are too large, or that the real one lacks, and can choose the wrong order."], "caution": "Some of these results are doubtful; see the notes after them.", "values": {"sites": {"Tl": {"Vzz_1e21_V_per_m2": -7.81, "asymmetry": 0.08}, "Ce": {"Vzz_1e21_V_per_m2": null}, "Fe": {"Vzz_1e21_V_per_m2": -0.19, "asymmetry": 0.0, "Vzz_axis": "along c"}, "Se1": {"Vzz_1e21_V_per_m2": 4.6, "asymmetry": 0.0}, "Se2": {"Vzz_1e21_V_per_m2": 7.1, "asymmetry": 0.75}}}, "structure": {"cell": {"a": 8.308, "c": 23.066}, "sites": [["Tl", "9d", 0.5, 0, 0.5], ["Ce", "9e", 0.5, 0, 0], ["Fe", "3a", 0, 0, 0], ["Se", "6c", 0, 0, 0.2618], ["Se", "18h", 0.1531, 0.8469, 0.0655]], "relaxed_in": "r²SCAN+rVV10", "starting_structure": "a calculated one from the Alexandria database"}, "ground_state": {"method": "r²SCAN+rVV10", "program": "dft", "energy_above_hull_meV_per_atom": 104, "magnetic_order": "antiferromagnetic", "kind_of_order_is_decided_in_this_method": false}, "notes_on_the_results": {"notes": ["In 10²¹ V/m², Vzz comes out as +4.37 (asymmetry 0.86) at Ce. That isn't given as a value, since the f shell may be partly filled, and this calculation can't be relied on for which of its orbitals are filled.", "By Löwdin's projections, Fe's d orbitals hold 6.14 electrons, and dxy + dx²−y² − (dxz + dyz)/2 − dz² is +0.01, with z along the axis of Vzz. These counts move charge from anions to cations, so they compare only between sites with like neighbours, and to about 0.03 electron. A positive imbalance makes Vzz more positive, but uneven p orbitals, which aren't counted, often outweigh it.", "At Tl, Se1 and Se2, a coarser mesh of k-points may change the gradient by up to a quarter, or by 0.04 × 10²¹ V/m² where it is small.", "Where the asymmetry is near 1, Vzz's sign and axis say little.", "The remaining notes are on the crystal's structure and ground state.", "The magnetic order is undecided, since the lowest states are too close to rank with confidence.", "The ground state's Fermi level lies less than 0.1 eV below a gap of about 0.3 eV, with 2 holes between them for every 30 atoms.", "Spin–orbit coupling takes the ground state's density of states at the Fermi level from 0.93 to 1.12 per eV per atom. So large a change may come from a sharp peak, and is then unreliable."]}, "run_times": {"this_property": ["r²SCAN+rVV10 single point with electric field gradients, 2 runs (30 atoms, spin-polarised): 12 min (196 k-points) and 13 min (64 k-points) on 16 vCPUs (Intel Xeon).", "r²SCAN+rVV10 single point (30 atoms, 108 k-points, spin-polarised): 2.8 min on 16 vCPUs (AMD EPYC).", "Together these used 7.3 vCPU-hours."]}}